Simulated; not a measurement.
{"formula": "GaTe", "space_group": "R3m", "property": "Bader charges", "method": {"name": "r²SCAN+rVV10, with Bader's analysis of the density", "program": "our DFT code", "known_error": "In our tests on over 100 crystals, our DFT code's and VASP's mean charges of an element differed by 0.01 e in the median, and by about 0.3 e at most, in perchlorates, where our DFT code's match a calculation with all the electrons."}, "notes": ["A Bader charge is not an oxidation state: in a salt it's usually smaller, and in an alloy it also counts how the atoms share the space.", "Our own script averages the atoms' charges, and gives any maximum of the density on a bond between two like atoms of a non-metal or metalloid to those atoms.", "The values leave out spin–orbit coupling.", "The remaining notes are on the crystal's structure and ground state.", "Without spin–orbit coupling, a narrow gap in r²SCAN+rVV10 of a compound of Sb, Te, Hg or Tl can be too wide as well as too narrow."], "values": {"mean_charges_e": {"Ga": 0.49, "Te": -0.49}, "mean_basin_volumes_Å3": {"Ga": 20.0, "Te": 40.7}}, "structure": {"cell": {"a": 4.071, "c": 25.381}, "sites": [["Ga", "3a", 0, 0, 0], ["Ga", "3a", 0, 0, 0.0956], ["Te", "3a", 0, 0, 0.2839], ["Te", "3a", 0, 0, 0.4785]], "relaxed_in": "r²SCAN+rVV10", "starting_structure": "a calculated one from the Alexandria database"}, "ground_state": {"method": "r²SCAN+rVV10", "program": "our DFT code", "energy_above_hull_meV_per_atom": 0, "magnetic_order": "none"}, "run_times": {"this_property": ["Our DFT code, r²SCAN+rVV10 single point with Bader charges (4 atoms, 392 k-points): 12 s on 4 vCPUs (AMD EPYC)."]}}